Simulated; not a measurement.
{"film": "amorphous In–Ga–Zn oxide (In:Ga:Zn = 1:1:2)", "defect": "one H in an oxygen vacancy", "method": "Plane-wave PAW DFT in VASP 6.6.1, with the potentials In_d, Ga_d_GW, Zn, O and H, at 450 eV, in a periodic amorphous cell of about 72 metal atoms, made self-consistent at the one k-point (¼, ¼, ¼). Each run begins with a rough one in PBEsol, which in a charged cell gives a BRMIX warning, as it starts from neutral atoms. Every run is a single point at a structure that r²SCAN relaxed in our DFT code, in a cell that a learned potential had quenched. A defect's structure is a minimum from a search about one site. It needn't be the lowest there, nor its charge the stable one. The cell has one defect for about 100 O, and a uniform background cancels any charge. Its O are matched to the perfect film's by the least movement, which also names any vacant site, and a distance from the defect is from the nearest of that site and its H. r²SCAN and LAK are meta-GGAs, and HSE06 is a screened hybrid. A shift is a core electron's binding energy, as XPS sees it, less its element's mean in the perfect cell. An initial-state shift has no hole, and is that of the depth of r²SCAN's 1s level, for the metals too. A shift with the hole comes from the cost in total energy of taking an electron from one atom's O 1s, In 3d, Ga 2p or Zn 2p shell and out of the cell, while the valence electrons relax, without spin, and the atoms and the other core electrons are held. That cost less the 1s level's depth is set against its mean over eight O, or two atoms of that metal, drawn at random from the perfect cell, and the difference is added to the initial-state shift. A defect's cell is aligned with the perfect one on the levels of the half of the atoms that lie furthest from the defect. The atoms described are any hydroxyl's O, the nearest metal to any H on metal and, where electrons are trapped, the nearby metal or pair of metals whose spheres gain most s electrons in r²SCAN. Beside an H, those must also match the metals that hold the electrons in our DFT code. If that leaves no O or no metal, the most changed one is added, which is that within 4 Å whose 1s level the defect moves most, up or down. In, Ga and Zn count as bonded to O within 2.65, 2.35 and 2.5 Å, and to H within 2.45, 2.2 and 2.25, and H to O within 1.3.", "film's_making": "The film is modelled by 8 cubic, periodic and stoichiometric cells of 162 atoms, with no surface and no hydrogen of their own. A learned potential cooled each from a melt, at 30 K/ps from 1,900 to 700 K, at no pressure. Most compositions were cooled more slowly, but those like this one then tend to crystallise. r²SCAN relaxed the cells to zero pressure, though a cube keeps a shear stress of about 1 GPa, and aged them: it put a vacancy (neutral, and +2) or a proton at each O, or a hydride beside each metal atom, relaxed, undid that and relaxed again, and kept any form that was over 0.04 eV lower with no O–O or metal–metal bond. A wider search can still find lower ones. A sputtered or ALD film isn't made so, and its structure may differ.", "known_errors": "An initial-state shift can have the wrong sign beside a defect: in our first 450 or so defects, r²SCAN's hole added 0.4 to 1.0 eV at a hydroxyl, and took 0.3 to 1.0 eV from a metal with trapped electrons, 0.2 ± 0.1 from a hydride's metal and 0.1 ± 0.2 from an O beside a vacancy. Beside a charged defect that was alone, with no free carriers, the shifts would be roughly 0.2 eV higher for each positive charge and lower for each negative one, which can be 100% of them, and that isn't added. The few drawn atoms leave the zero of the shifts with a hole unsure by about 0.04 eV, or 8% of a shift of 0.5 eV. In five defects' cells, a cutoff of 600 eV or four k-points moved r²SCAN's shifts by at most 0.01 eV, or 2% of their mean size. Between gases, such shifts were within about 5% of those of PySCF with all electrons, though each metal had only two or three gases. No larger cell was tried, and no second code has repeated a film.", "lab_check": "Against hydroxyls' measured O 1s shifts in eight crystalline hydroxides and oxyhydroxides, r²SCAN's were 14% (0.16 eV) off on average, mostly too small, which passes our bar of 25%. LAK's and HSE06's were 12% off. In amorphous InGaZnO₄, ZnGa₂O₄ and ZnAl₂O₄, seven separations of O 1s from a metal's line, less the same in that metal's own oxide, were 92% (0.23 eV) off in r²SCAN, which misses that bar, though the sources themselves scatter by 0.1 to 0.3 eV. The shifts of metal–metal bonds in GaSe and InSe had the right sign and were 33% too small, but are too few for a test. No shift at a vacancy or a hydride was checked.", "series": "XPS shifts: single H atoms in oxygen vacancies in amorphous In–Ga–Zn oxide (In:Ga:Zn = 1:1:2)", "cell": {"name": "cell 4, site 136, from a later search", "atoms_with_no_defect": "In18 Ga18 Zn36 O90", "side_Å": 12.73, "film's_density_g/cm³": 5.67}, "charge": "−1", "hydrogen_is": "H on metal", "metals_about_the_vacant_site_in_the_perfect_film": "InGaZn2", "atoms_within_4_Å_of_the_defect_or_described_below,_by_their_numbers_in_this_cell,_xyz_in_Å": "the vacant site: 0.14 0.50 -1.20; H 161: 0.00 0.00 0.00; Zn 59: -0.96 -1.17 -0.43; In 9: -0.26 1.68 -2.38; Ga 35: 0.98 0.58 1.29; Zn 46: 1.36 -0.26 -2.83; O 118: 1.54 -1.25 1.59; O 106: -0.20 1.99 1.61; O 101: 2.60 1.15 0.61; O 137: -2.71 -0.47 -1.06; O 144: 2.38 -1.43 -1.46; Zn 48: 1.79 -2.42 0.09; O 160: -0.55 3.47 -1.12; O 157: -1.91 -2.39 0.85; O 100: -0.95 -2.62 -1.77; O 113: 2.94 0.94 -2.95; O 75: -2.38 2.12 -2.82; Ga 28: -3.30 1.20 -1.43; O 143: 1.28 0.55 3.33; O 105: 0.71 2.91 -3.83; In 2: 3.77 0.19 -0.99; O 80: 1.05 -1.60 -4.19; Ga 24: 2.47 2.72 -3.23; O 151: 2.58 3.59 -1.62; O 152: -3.34 0.21 2.16", "about_this_form": ["Its H is bonded as at charge +1, and metals nearby trap the two further electrons. Except in Ga-rich films with no In, such forms nearly always lie over their site's form at +1 in HSE06, even with the Fermi level at the conduction edge."], "atoms": [{"line": "O 1s of atom 118", "is": "the most changed O within 4 Å", "neighbours_(and_how_many_O_each_metal_has)": "Zn at 1.92 Å (3 O), Ga at 1.93 Å (4 O), Zn at 2.11 Å (5 O), In at 2.17 Å (6 O)", "from_the_defect_Å": 2.55, "in_the_perfect_film": "Ga at 1.91 Å (4 O), Zn at 2.04 Å (3 O), Zn at 2.05 Å (5 O), In at 2.15 Å (4 O)", "moved_from_there_Å": 1.14, "initial-state_shift_in_r²SCAN_eV": -0.07, "of_which_the_change_from_the_perfect_film_eV": -0.86, "shift_with_the_hole_eV": {"r²SCAN": -0.22, "LAK": -0.24, "HSE06": -0.21}}, {"line": "Zn 2p of atom 59", "is": "the nearest metal to an H on metal", "neighbours": "O at 1.97, 1.99 and 2.00 Å; H at 1.58 Å; nearest metal Zn at 2.91 Å", "from_the_defect_Å": 1.58, "in_the_perfect_film": "O at 2.00, 2.01, 2.05, 2.05 and 2.25 Å; nearest metal Ga at 2.87 Å", "moved_from_there_Å": 0.13, "initial-state_shift_in_r²SCAN_eV": 0.85, "of_which_the_change_from_the_perfect_film_eV": 0.64, "shift_with_the_hole_eV": {"r²SCAN": 0.33, "LAK": 0.31, "HSE06": 0.35}}, {"line": "In 3d of atom 9", "is": "a metal with a share of the trapped electrons", "neighbours": "O at 2.14, 2.20 and 2.21 Å; nearest metal Zn at 2.57 Å", "from_the_defect_Å": 1.72, "in_the_perfect_film": "O at 2.03, 2.03, 2.04 and 2.09 Å; nearest metal Zn at 3.16 Å", "moved_from_there_Å": 0.59, "s_electrons_gained_in_r²SCAN": 0.22, "initial-state_shift_in_r²SCAN_eV": 0.31, "of_which_the_change_from_the_perfect_film_eV": -0.16, "shift_with_the_hole_eV": {"r²SCAN": -0.15, "LAK": -0.16, "HSE06": -0.14}}], "other_atoms_within_4_Å": {"columns": "the atom (and its neighbours), its distance from the defect in Å, its initial-state shift in r²SCAN, and the change in that from the perfect film, in eV", "rows": ["Ga 35 (4 O and 1 H, was 4 O) 1.72 0.33 -0.05", "Zn 46 (3 O, was 4 O) 2.18 0.61 0.44", "O 106 (In2Ga) 2.57 -0.20 -0.29", "O 101 (InGaZn2) 2.91 -0.26 -0.39", "O 137 (In2GaZn) 2.95 0.32 0.03", "O 144 (In2Zn2) 2.97 0.48 -0.02", "Zn 48 (3 O) 3.01 0.55 -0.31", "O 160 (In2Zn2) 3.05 0.17 -0.28", "O 157 (InZn3) 3.17 -0.16 0.29", "O 100 (InZn3) 3.30 0.23 0.08", "O 113 (InGaZn) 3.33 -0.28 -0.02", "O 75 (InGa2Zn, was InGa2) 3.40 0.97 0.20", "Ga 28 (4 O) 3.51 0.70 0.12", "O 143 (In3Ga, was In3Zn) 3.61 -0.05 -0.29", "O 105 (InGaZn) 3.62 -0.25 -0.61", "In 2 (6 O) 3.65 -0.26 -0.01", "O 80 (GaZn2) 3.77 0.23 0.30", "Ga 24 (4 O) 3.81 -0.34 -0.03", "O 151 (GaZn2) 3.96 -0.54 -0.12", "O 152 (InGaZn) 3.98 0.14 0.05"]}, "initial-state_shifts_in_r²SCAN_of_the_cell's_89_O": {"mean_change_from_the_perfect_film_of_the_15_within_4_Å_eV": -0.13, "greatest_eV": {"here": 0.97, "at_the_same_sites_in_the_perfect_film": 0.8}, "number_over_+0.8_eV": {"here": 2, "at_the_same_sites_in_the_perfect_film": 0}}, "rough_addition_to_the_shifts_beside_the_defect_if_it_were_alone,_with_no_background_or_free_carriers,_as_a_point_charge_in_the_film's_calculated_static_permittivity_eV": -0.23, "mean_seconds_for_one_hole_on_16_vCPUs,_with_the_last_two_starting_from_r²SCAN's_orbitals": {"the start in PBEsol": 225, "r²SCAN": 403, "LAK": 427, "HSE06": 2389}, "run_times": ["r²SCAN ground state, with core levels and field gradients, in VASP, 2 runs (162 atoms): 636 to 757 s each on 16 vCPUs (Intel Xeon).", "single points with a core hole in r²SCAN, then LAK, then HSE06, in VASP, 3 runs (162 atoms): 3,108 to 4,055 s each on 16 vCPUs (AMD EPYC).", "LAK ground state, with core levels and field gradients, in VASP (162 atoms): 627 s on 16 vCPUs (Intel Xeon).", "HSE06 ground state, with core levels and field gradients, in VASP (162 atoms): 2,501 s on 16 vCPUs (Intel Xeon)."]}